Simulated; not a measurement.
{"formula": "ScGa3", "space_group": "Pm-3m", "property": "relaxed structure and formation energy", "method": {"name": "r²SCAN", "program": "dft", "known_error": "On alloys and other crystals with few anions or none in our tests, it missed measured formation enthalpies by 0.05 eV per atom and volumes by 1.5% on average."}, "notes": ["A learned potential took the relaxation's first steps, and DFT finished it. No distortion of lower symmetry was looked for, except any that an order of spins or orbitals brings, so the crystal may be unstable against one.", "The hull is built from a list of measured and predicted phases of these elements, in the same method. Most of those were relaxed by a learned potential and then loosely by DFT, which in a few left the potential's cell as it was.", "In our tests the cohesive energies of 22 transition metals missed by 0.4 eV per atom on average, and a compound carries its elements' errors in proportion.", "The states at the Fermi level are averaged over about 0.1 eV."], "structure": {"cell": {"a": 4.073}, "sites": [["Sc", "1a", 0, 0, 0], ["Ga", "3c", 0, 0.5, 0.5]], "relaxed_in": "r²SCAN", "before_relaxation": {"source": "a measured one from the Crystallography Open Database", "space_group": "Pm-3m", "cell": {"a": 4.095}, "sites": [["Sc", "1a", 0, 0, 0], ["Ga", "3c", 0, 0.5, 0.5]]}}, "values": {"formation_energy_eV_per_atom": -0.513, "energy_above_hull_meV_per_atom": 0, "cohesive_energy_eV_per_atom": 3.65, "band_gap_eV": 0.0, "states_at_fermi_level_per_eV_per_atom": 0.43, "unenhanced_sommerfeld_coefficient_mJ_per_K2_per_mol_of_atoms": 1.02, "density_g_per_cm3": 6.25, "volume_Å3_per_atom": 16.89, "magnetic_order": "none", "dimensions_of_bonding": 3, "is_polar": false, "nearest_neighbours_Å": {"Sc–Ga": 2.88}, "neighbours": {"Sc": "12 Ga at 2.88 Å [cuboctahedron]", "Ga": "4 Sc at 2.88 Å and 8 Ga at 2.88 Å [cuboctahedron]"}, "lowest_mixture_of_other_formulas": [{"formula": "ScGa2", "space_group": "Imma", "share_of_atoms": 0.75, "formation_energy_eV_per_atom": -0.624, "structure_is_from": "the Materials Project"}, {"formula": "Ga", "share_of_atoms": 0.25}], "energy_above_that_mixture_meV_per_atom": -45}, "measured": ["Measured at an unlisted temperature: a = 4.095 Å (Yatsenko et al., Journal of the Less-Common Metals 64, 185, 1979; COD 1523115). The relaxed volume is 1.6% smaller.", "The measured superconducting critical temperature is 2.1 ± 0.2 K, by magnetisation, heat capacity and resistivity, on a single crystal (Svanidze and Morosan, arXiv:1205.6836, 2012).", "The measured Sommerfeld coefficient is 7.03 mJ/K² per mole of formula units, below 8 K, from the heat capacity, on a single crystal (Svanidze and Morosan, arXiv:1205.6836, 2012).", "Measured: Sommerfeld coefficient 1.76 mJ/(K² mol of atoms) (below 8 K, from the heat capacity, on a single crystal).", "Measured: volume 17.17 Å³/atom (diffraction)."], "notes_on_the_results": {"notes": ["The formation energy is relative to hcp Sc (ferromagnetic in r²SCAN, unlike the real metal; the moments lower it by about 40 meV per atom) and α-Ga.", "Learned potentials relaxed some other structures of this formula and put them higher, and DFT didn't calculate them. The nearest is in space group P6_3/mmc, and is estimated to lie about 60 meV per atom higher.", "The relaxed crystal is itself among the listed phases, one from the Materials Project, and the Materials Project or the COD lists a sample in its space group.", "No lower state came from starting with parallel or opposed spins."]}, "run_times": {"relaxation_and_ground_state": ["r²SCAN single point, 8 runs: from 2 s (4 atoms, 500 k-points, spin-polarised, light settings) to 13 s (8 atoms, 250 k-points, spin-polarised, light settings) on 4 vCPUs, summing to 48 s.", "r²SCAN relaxation, 2 runs (4 atoms, 4 steps): 5 s (9×9×9 k-mesh) and 32 s (3,456 k-points) on 4 vCPUs (Intel Xeon).", "r²SCAN single point with band energies (4 atoms, 686 k-points, bands at 140 k-points): 4 s on 4 vCPUs (AMD EPYC).", "Together these used 5.9 vCPU-minutes."]}}